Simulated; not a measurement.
{"formula": "YBiOSe2", "space_group": "P4/nmm", "property": "electronic permittivity and Born charges", "method": {"name": "HSE06 perturbation theory, with the ions held, on the structure from r²SCAN+rVV10", "program": "dft", "known_error": "In our tests of HSE06 on 19 crystals without moments, the electronic permittivity was typically 2% from the measured one, and at worst 35% too low."}, "notes": ["The indices and the reflectance, at normal incidence, hold well below the gap and above the vibrations, and the polarisability is by Clausius and Mossotti's relation. A single permittivity is a mean over directions, and the single index and the reflectance follow from the mean electronic permittivity. The principal indices are listed lowest first, and the birefringence is their spread.", "Tensors have x along a and y in the plane of a and b, and a Born tensor is that of the atom at its site's listed position, with a row for each direction of the field. An element's sites are numbered in the structure's order.", "The structure's stability wasn't tested in HSE06.", "The remaining notes are on the crystal's structure and ground state.", "The ground state's two gaps alone don't show whether spin–orbit coupling has inverted the bands.", "Without spin–orbit coupling, the gap in r²SCAN+rVV10 of a compound of Pb, Bi or Po can be far wider than the real one, as it is in PbTe and Bi₂Te₃.", "With spin–orbit coupling a gap in r²SCAN+rVV10 is usually too narrow, unless the bands are inverted, so it needn't be nearer the real one than the gap without."], "caution": "Some of these results are doubtful; see the notes after them.", "values": {"electronic_permittivity": 14.1, "refractive_index": 3.76, "principal_refractive_indices": [2.692, 4.192, 4.192], "birefringence": 1.5, "reflectance_below_the_gap": 0.336, "electronic_polarisability_Å3_per_formula_unit": 22.7, "electronic_permittivity_tensor": [[17.6, 0, 0], [0, 17.6, 0], [0, 0, 7.24]], "born_charges_e": [{"site": "Y", "mean": 4.42, "tensor": [[4.18, 0, 0], [0, 4.18, 0], [0, 0, 4.89]]}, {"site": "Bi", "mean": 6.0, "tensor": [[7.54, 0, 0], [0, 7.54, 0], [0, 0, 2.93]]}, {"site": "O", "mean": -3.18, "tensor": [[-2.8, 0, 0], [0, -2.8, 0], [0, 0, -3.94]]}, {"site": "Se1", "mean": -5.53, "tensor": [[-7.74, 0, 0], [0, -7.74, 0], [0, 0, -1.1]]}, {"site": "Se2", "mean": -1.71, "tensor": [[-1.18, 0, 0], [0, -1.18, 0], [0, 0, -2.78]]}]}, "structure": {"origin_choice": 2, "cell": {"a": 3.99, "c": 14.658}, "sites": [["Y", "2c", 0.25, 0.25, 0.0733], ["Bi", "2c", 0.25, 0.25, 0.6404], ["O", "2a", 0.75, 0.25, 0], ["Se", "2c", 0.25, 0.25, 0.4014], ["Se", "2c", 0.25, 0.25, 0.8208]], "relaxed_in": "r²SCAN+rVV10", "starting_structure": "a calculated one from the Alexandria database"}, "ground_state": {"method": "r²SCAN+rVV10", "program": "dft", "energy_above_hull_meV_per_atom": 56, "magnetic_order": "none"}, "notes_on_the_results": {"notes": ["Those differ slightly, which adds to the error of any difference between the runs, and can by itself fail a check.", "The field's first k-mesh was too coarse, so HSE06's response is from a finer one.", "Where the gap without exact exchange is narrow or closed, as it is here, HSE06's electronic permittivity can be far off. In our test on PbS, as HSE06 relaxed it, it was 24% too low.", "Spin–orbit coupling more than halves the gap in r²SCAN+rVV10, so these values, which leave it out, may be far off."]}, "run_times": {"this_property": ["HSE06 single point (10 atoms, 32 k-points): 14 s on 16 vCPUs (Intel Xeon).", "HSE06 DFPT permittivity and Born charges with their ground state (10 atoms, 32 k-points): 7.0 min on 16 vCPUs (Intel Xeon).", "r²SCAN DFPT permittivity and Born charges with their ground state (10 atoms, 32 k-points): 2.5 min on 4 vCPUs (Intel Xeon).", "r²SCAN DFPT permittivity and Born charges with their ground state (10 atoms, 128 k-points, 1,024-point k-mesh for the density and further k-points of its own for the field's response): 46 s on 16 vCPUs (Intel Xeon).", "HSE06 DFPT permittivity and Born charges with their ground state (10 atoms, 144 k-points, further k-points of its own for the field's response): 4.7 min on 32 vCPUs (Intel Xeon).", "Together these used 4.8 vCPU-hours."]}}